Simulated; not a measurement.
{"molecule": "ZrEt4", "what": "The cross section and rate for the ionisation of tetraethylzirconium by electrons, with its polarisability, in the gas", "formula": "C8H20Zr", "ligands": {"Et": "ethyl"}, "about": "Each species is calculated as one molecule in vacuum, in its lowest form found. Molecules are chosen to fill series, and some have never been made.", "series": ["The ions of MEt4, in the gas", "The ions of ZrX4, in the gas", "The ions of ZrEt₄₋ₙClₙ, in the gas"], "method": {"structure": "The lowest form found of the neutral, a singlet, from starts that the learned potential OrbMol-v2 proposed. It was relaxed in ωB97X-D3(BJ), in PySCF.", "cross_section": "The binary-encounter-Bethe (BEB) model of Kim and Rudd (Phys. Rev. A 50, 3954), a formula with no fitted constant, on the binding and kinetic energies of Hartree–Fock orbitals from PySCF 2.15.1. Those are in def2-TZVP. The level with the largest share (100%) of the orbital that ωB97X-D3(BJ)'s ion lacks is moved to ωB97M-V's vertical ionisation energy, as is any that lies above that, and the others keep Hartree–Fock's energies, which are often too deep. The rates depend strongly on those levels, so they're rougher than the peak. It's the total over all the ions that a collision gives, but leaves out excitation followed by autoionisation. Orbitals of like energies are listed together. Atoms beyond Ne have that basis uncontracted, and SBKJC core potentials, after Huo and Kim (Chem. Phys. Lett. 319, 576). Ionisation from those cores is left out.", "on_G₀W₀'s_levels": "The same sum, on ωB97X-D3(BJ)'s orbitals in that basis, with their binding energies from PySCF's G₀W₀ (density-fitted, by analytic continuation), and with no level moved. Each estimates a band of the photoelectron spectrum, without spin–orbit coupling, though beyond about 20 eV a real band often breaks up into satellites. Levels that DFT puts deeper than 40 eV only keep DFT's energies, and are marked so. A level's make-up is Löwdin's, in the free atoms' orbitals.", "dipole_and_polarisability": "ωB97M-V without its VV10 term, in PySCF, with all electrons in x2c-TZVPPall and diffuse functions. The polarisability is the electronic part alone, from the dipole in small static fields."}, "checks_against_measurements": ["On 1 measured peak cross section of a transition metal's compound, BEB on Hartree–Fock's levels is off by 0.30 Å² (2.0%), but that is too few to judge. BEB on G₀W₀'s levels is off by 9.7%.", "The rates, and the cross sections away from the peak, aren't checked.", "On 23 measured first photoelectron bands of transition metals' compounds (mostly closed shells), G₀W₀ is off by a mean of 0.25 eV (2.6%) and at most 0.7 eV, which passes the limit of 5% that was set beforehand. Their deeper levels aren't checked.", "On 16 measured polarisabilities (of hydrides, halides, three metallocenes and OsO4), ωB97M-V is off by a mean of 0.31 Å³ (3.6%), which passes the limit of 6% that was set beforehand, as do its trends. It had no case like this one, so this counts as unchecked."], "vertical_ionisation_energy_eV": {"ωB97M-V": 8.63, "PBE0-D3(BJ)": 8.18, "r²SCAN-D4": 7.9, "B2GP-PLYP-D3(BJ)": 8.53}, "Hartree–Fock_orbitals_[binding_eV,kinetic_eV,electrons]": [[9.8, 33.0, 8, "moved to the ionisation energy"], [13.0, 27.3, 6], [13.2, 27.2, 2], [13.6, 31.1, 8], [15.3, 25.8, 6], [15.7, 24.5, 4], [16.1, 23.4, 4], [16.5, 22.6, 2], [22.1, 33.3, 8], [27.1, 34.4, 8], [40.8, 40.6, 6], [68.2, 27.7, 2], [304.8, 435.9, 16]], "BEB_cross_section_Å²": {"10 eV": 1.02, "12 eV": 2.5, "15 eV": 5.27, "20 eV": 11.7, "30 eV": 20.5, "50 eV": 27.5, "70 eV": 28.7, "100 eV": 27.7, "200 eV": 21.6, "500 eV": 12.5, "1000 eV": 7.53}, "its_peak": {"eV": 70, "Å²": 28.7}, "BEB_rate_coefficient_for_Maxwellian_electrons_m³_per_s": {"kT = 2 eV": {"value": 1.3e-15, "with_the_methods'_highest_and_lowest_ionisation_energies": [1.3e-15, 2e-15]}, "kT = 3 eV": {"value": 8.2e-15, "with_the_methods'_highest_and_lowest_ionisation_energies": [8.2e-15, 1.1e-14]}, "kT = 5 eV": {"value": 4.5e-14, "with_the_methods'_highest_and_lowest_ionisation_energies": [4.5e-14, 5.5e-14]}, "kT = 10 eV": {"value": 2.1e-13, "with_the_methods'_highest_and_lowest_ionisation_energies": [2.1e-13, 2.4e-13]}}, "on_G₀W₀'s_levels": {"G₀W₀_levels_[binding_eV,kinetic_eV,electrons,make-up]": [[8.9, 33.9, 8, "63% C 2p"], [12.3, 27.9, 8, "51% C 2p, 46% H 1s"], [12.7, 31.7, 8, "74% C 2p, 22% H 1s"], [14.2, 26.5, 6, "66% C 2p, 29% H 1s"], [14.6, 25.0, 4, "65% C 2p, 30% H 1s"], [15.0, 23.8, 4, "64% C 2p, 31% H 1s"], [15.3, 22.9, 2, "63% C 2p, 30% H 1s"], [19.6, 34.1, 8, "38% C 2s, 37% H 1s"], [23.5, 35.2, 8, "60% C 2s, 30% H 1s"], [35.9, 40.5, 6, "96% Zr 4p"], [60.0, 27.8, 2, "94% Zr 4s", "DFT's"], [279.0, 435.5, 16, "99% C 1s", "DFT's"]], "BEB_cross_section_Å²": {"10 eV": 0.78, "12 eV": 2.17, "15 eV": 5.77, "20 eV": 13.0, "30 eV": 22.9, "50 eV": 30.2, "70 eV": 31.4, "100 eV": 30.1, "200 eV": 23.3, "500 eV": 13.4, "1000 eV": 8.08}, "its_peak": {"eV": 69, "Å²": 31.4}, "BEB_rate_coefficient_for_Maxwellian_electrons_m³_per_s": {"kT = 2 eV": 1.2e-15, "kT = 3 eV": 8.4e-15, "kT = 5 eV": 4.9e-14, "kT = 10 eV": 2.4e-13}, "agreement": "Its first level, at 8.76 eV, is 1% above ωB97M-V's vertical ionisation energy. Its peak is 9% above that on Hartree–Fock's levels, and its rate at kT = 3 eV is 3% above theirs."}, "in_ωB97M-V": {"dipole_moment_D": 0.22, "mean_polarisability_Å³": 22.3}, "atoms_in_ωB97X-D3(BJ)_Å": "Zr 0.000 0.000 0.000; C -2.785 0.348 1.206; C -2.003 0.964 0.034; H -3.067 -0.699 1.002; H -2.189 0.339 2.139; H -3.717 0.890 1.442; H -1.843 2.047 0.207; H -2.568 0.878 -0.912; C 0.658 2.191 2.254; C 1.229 0.930 1.591; H 1.300 2.581 3.064; H 0.532 3.010 1.526; H -0.336 2.006 2.697; H 1.384 0.128 2.345; H 2.233 1.133 1.166; C -0.024 0.551 -3.063; C 0.999 0.204 -1.970; H -0.507 1.526 -2.876; H 0.423 0.606 -4.071; H -0.835 -0.197 -3.118; H 1.504 -0.757 -2.201; H 1.802 0.966 -1.925; C -1.148 -2.578 -0.832; C -0.289 -2.165 0.377; H -1.575 -3.592 -0.743; H -2.011 -1.899 -0.982; H -0.564 -2.560 -1.768; H 0.634 -2.768 0.434; H -0.839 -2.327 1.324", "run_times": ["ωB97X-D3(BJ) relaxations of a neutral species, with its vibrations, and its single points in four functionals and with spin–orbit coupling, and its ions at that structure, its Hartree–Fock orbitals and its dipole in small fields, in PySCF (29 atoms): 1,385 s on 16 vCPUs (AMD EPYC).", "ωB97X-D3(BJ) single points of a neutral and its cation, with the neutral's Hartree–Fock orbitals and G0W0 levels, in PySCF (29 atoms): 234 s on 16 vCPUs (AMD EPYC)."]}